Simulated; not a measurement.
{"formula": "Y2CSb", "space_group": "P6_3/mmc", "property": "plasma frequency and Fermi velocity", "method": {"name": "r²SCAN", "program": "The DFT code and BoltzTraP2 26.3.1", "known_error": "In our tests on 28 metals, its plasma frequencies missed the measured ones by 13% in the median and were mostly too high, most of all in the magnets Fe and FeSn, at 1.7 and 2.6 times the measured."}, "notes": ["BoltzTraP2 interpolated the bands from 600 irreducible k-points. The sums over the Fermi surface are at 300 K, without spin–orbit coupling. The plasma frequency is Drude's, unscreened. All electrons are taken to have one mean free path λ, which isn't calculated. Correlations that make electrons heavier are left out."], "values": {"plasma_frequency_eV": 4.42, "rms_fermi_velocity_1e5_m_per_s": 7.61, "resistivity_times_mean_free_path_1e-16_ohm_m2": 21.2, "lowest_plasma_frequency_eV": 0.76, "highest_plasma_frequency_eV": 5.38, "resistivity_times_mean_free_path_along_best_axis_1e-16_ohm_m2": 14.4, "resistivity_times_mean_free_path_along_worst_axis_1e-16_ohm_m2": 412}, "structure": {"cell": {"a": 3.698, "c": 14.957}, "sites": [["Y", "4f", "1/3", "2/3", 0.5889], ["C", "2a", 0, 0, 0], ["Sb", "2c", "1/3", "2/3", 0.25]], "relaxed_in": "r²SCAN", "starting_structure": "a calculated one from the Alexandria database"}, "ground_state": {"method": "r²SCAN", "program": "dft", "energy_above_hull_meV_per_atom": 128, "magnetic_order": "none"}, "notes_on_the_results": {"notes": ["The plasma frequency is 5.38 eV in the ab plane and 0.76 along c, with a root mean square of 4.42. On their own k-mesh, these sums have 0.29 states per eV and atom at the Fermi level.", "The resistivity times λ is 14.4 × 10⁻¹⁶ Ω m² in the ab plane and 412 along c, with a harmonic mean of 21.2."]}, "run_times": {"this_property": ["r²SCAN single point with band energies, 2 runs (8 atoms, 363 k-points): 6 s (bands at 63 k-points) and 7 s (bands at 108 k-points) on 4 vCPUs (AMD EPYC).", "r²SCAN single point with band energies, 5 runs (8 atoms, 363 k-points): from 9 s (bands at 320 k-points) to 13 s (bands at 600 k-points) on 16 vCPUs (Intel Xeon), summing to 56 s.", "BoltzTraP2, band interpolation and Boltzmann transport, 4 runs (8 atoms, 6 bands): from 5 s (108 irreducible k-points) to 8 s (600 irreducible k-points) on 4 vCPUs (AMD EPYC), summing to 25 s.", "Together these used 17 vCPU-minutes."]}}